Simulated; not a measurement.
{"series": "Binding of C₇H₄O₃²⁻, to give M(II) with 1 × salicylate, at a net charge of 0", "what_changes": "the element M", "about": "These values are gathered from the members' own records, and the series may have further members that aren't given here. A pair of members is compared in the methods that have both. The methods disagree on it if two put it in opposite orders, each by more than any stated margin, and it's otherwise too close to tell if one is within that margin. Signs are counted likewise. A percentage is null where the mean size is within the margin. Agreement between methods doesn't show that they're right.", "quantities": [{"quantity": "log₁₀ K of binding, with 12 outer waters", "methods_and_checks": ["Single points in def2-TZVPD and SMD water, with any CCSD(T) in a local approximation (DLPNO) and near its basis limit, on B3LYP-D4's structures and vibrations of the lowest forms that a learned potential proposed, at 25 °C. Any CCSD(T) has ωB97M-V's outer waters. All methods share their arrangements, which scatter by about 6 kJ/mol a solute, so small differences between members may be chance. Against 553 binding constants that were measured, or follow from measured constants, ωB97M-V's values with 12 outer waters were 2.5 powers of ten off on average (50% of their mean size), with a mean error of +1.8. The other methods' average misses were: PBE0-D3(BJ) 3.3, r²SCAN-D4 2.9, CCSD(T) 2.5 (on 131). Between like-charged cases that differ only in the ion or the ligand, the 2741 changes were off by 67% of their measured mean size, and 92% of the 1754 of a power of ten or more had the right sign. Within one oxidation state, the 2708 changes were off by 67% of their measured mean size, and 92% of the 1736 of a power of ten or more had the right sign. The check of ωB97M-V, whose marks were 2 powers of ten, 50% and 85%, was missed."], "members": [{"member": "Co", "note": "[Co(H₂O)₆]²⁺ + C₇H₄O₃²⁻ ⇌ [Co(C₇H₄O₃)(H₂O)₄] + 2 H₂O.", "ωB97M-V": 10.3, "PBE0-D3(BJ)": 11.4, "r²SCAN-D4": 11.4}, {"member": "Ni", "note": "[Ni(H₂O)₆]²⁺ + C₇H₄O₃²⁻ ⇌ [Ni(C₇H₄O₃)(H₂O)₄] + 2 H₂O.", "ωB97M-V": 10.5, "PBE0-D3(BJ)": 12.0, "r²SCAN-D4": 11.8}, {"member": "Cu", "note": "[Cu(H₂O)₆]²⁺ + C₇H₄O₃²⁻ ⇌ [Cu(C₇H₄O₃)(H₂O)₄] + 2 H₂O.", "ωB97M-V": 13.8, "PBE0-D3(BJ)": 14.8, "r²SCAN-D4": 15.2}, {"member": "Zn", "note": "[Zn(H₂O)₆]²⁺ + C₇H₄O₃²⁻ ⇌ [Zn(C₇H₄O₃)(H₂O)₄] + 2 H₂O. Its record lists a doubt.", "ωB97M-V": 8.8, "PBE0-D3(BJ)": 9.5, "r²SCAN-D4": 8.9}], "agreement": {"margin": 0.5, "all methods": {"on_each_member's_sign": {"agree": 4, "disagree": 0}, "on_each_pair's_order": {"agree": 5, "disagree": 0, "too_close_to_tell": 1}}, "PBE0-D3(BJ) against ωB97M-V": {"on_each_member's_sign": {"agree": 4, "disagree": 0}, "on_each_pair's_order": {"agree": 5, "disagree": 0, "too_close_to_tell": 1}, "mean_difference": 1.07, "mean_absolute_difference_as_percent_of_the_mean_size": 9.9, "mean_absolute_difference_in_changes_between_members_as_percent_of_their_mean_size": 16.4}, "r²SCAN-D4 against ωB97M-V": {"on_each_member's_sign": {"agree": 4, "disagree": 0}, "on_each_pair's_order": {"agree": 5, "disagree": 0, "too_close_to_tell": 1}, "mean_difference": 0.975, "mean_absolute_difference_as_percent_of_the_mean_size": 9.0, "mean_absolute_difference_in_changes_between_members_as_percent_of_their_mean_size": 27.0}}}, {"quantity": "log₁₀ K of binding, with no outer waters", "methods_and_checks": ["Single points in def2-TZVPD and SMD water, with any CCSD(T) in a local approximation (DLPNO) and near its basis limit, on B3LYP-D4's structures and vibrations of the lowest forms that a learned potential proposed, at 25 °C. Each species' form was chosen by ωB97M-V, allowing for outer waters, and so needn't be its lowest without them, or in another method. Against 553 binding constants that were measured, or follow from measured constants, ωB97M-V's values with no outer waters were 9.3 powers of ten off on average (185% of their mean size), with a mean error of +9.3. The other methods' average misses were: PBE0-D3(BJ) 10.0, r²SCAN-D4 10.1, LC-ωPBE-D3(BJ) 10.4, CCSD(T) 9.1 (on 188). Between like-charged cases that differ only in the ion or the ligand, the 2741 changes were off by 121% of their measured mean size, and 93% of the 1754 of a power of ten or more had the right sign. Within one oxidation state, the 2708 changes were off by 120% of their measured mean size, and 93% of the 1736 of a power of ten or more had the right sign. The check of ωB97M-V, whose marks were 2 powers of ten, 50% and 85%, was missed."], "members": [{"member": "Co", "note": "[Co(H₂O)₆]²⁺ + C₇H₄O₃²⁻ ⇌ [Co(C₇H₄O₃)(H₂O)₄] + 2 H₂O.", "ωB97M-V": 19.0, "PBE0-D3(BJ)": 19.2, "r²SCAN-D4": 20.3, "LC-ωPBE-D3(BJ)": 19.6}, {"member": "Ni", "note": "[Ni(H₂O)₆]²⁺ + C₇H₄O₃²⁻ ⇌ [Ni(C₇H₄O₃)(H₂O)₄] + 2 H₂O.", "ωB97M-V": 20.4, "PBE0-D3(BJ)": 20.8, "r²SCAN-D4": 21.5, "LC-ωPBE-D3(BJ)": 21.1}, {"member": "Cu", "note": "[Cu(H₂O)₆]²⁺ + C₇H₄O₃²⁻ ⇌ [Cu(C₇H₄O₃)(H₂O)₄] + 2 H₂O.", "ωB97M-V": 25.6, "PBE0-D3(BJ)": 26.6, "r²SCAN-D4": 28.4, "LC-ωPBE-D3(BJ)": 27.2}, {"member": "Zn", "note": "[Zn(H₂O)₆]²⁺ + C₇H₄O₃²⁻ ⇌ [Zn(C₇H₄O₃)(H₂O)₄] + 2 H₂O. Its record lists a doubt.", "ωB97M-V": 18.4, "PBE0-D3(BJ)": 18.4, "r²SCAN-D4": 18.5, "LC-ωPBE-D3(BJ)": 18.7}], "agreement": {"margin": 0.5, "all methods": {"on_each_member's_sign": {"agree": 4, "disagree": 0}, "on_each_pair's_order": {"agree": 6, "disagree": 0}}, "PBE0-D3(BJ) against ωB97M-V": {"on_each_member's_sign": {"agree": 4, "disagree": 0}, "on_each_pair's_order": {"agree": 6, "disagree": 0}, "mean_difference": 0.4, "mean_absolute_difference_as_percent_of_the_mean_size": 1.9, "mean_absolute_difference_in_changes_between_members_as_percent_of_their_mean_size": 13.9}, "r²SCAN-D4 against ωB97M-V": {"on_each_member's_sign": {"agree": 4, "disagree": 0}, "on_each_pair's_order": {"agree": 6, "disagree": 0}, "mean_difference": 1.33, "mean_absolute_difference_as_percent_of_the_mean_size": 6.4, "mean_absolute_difference_in_changes_between_members_as_percent_of_their_mean_size": 36.1}, "LC-ωPBE-D3(BJ) against ωB97M-V": {"on_each_member's_sign": {"agree": 4, "disagree": 0}, "on_each_pair's_order": {"agree": 6, "disagree": 0}, "mean_difference": 0.8, "mean_absolute_difference_as_percent_of_the_mean_size": 3.8, "mean_absolute_difference_in_changes_between_members_as_percent_of_their_mean_size": 17.4}}}, {"quantity": "the product's shortest bond from the centre to that ligand, in Å", "methods_and_checks": ["B3LYP-D4 in C-PCM water, with no outer waters. Each species' form was chosen by ωB97M-V, allowing for outer waters, and so needn't be its lowest without them, or in another method."], "members": [{"member": "Co", "note": "In [Co(C₇H₄O₃)(H₂O)₄].", "B3LYP-D4": 1.971}, {"member": "Ni", "note": "In [Ni(C₇H₄O₃)(H₂O)₄].", "B3LYP-D4": 1.973}, {"member": "Cu", "note": "In [Cu(C₇H₄O₃)(H₂O)₄].", "B3LYP-D4": 1.899}, {"member": "Zn", "note": "In [Zn(C₇H₄O₃)(H₂O)₄].", "B3LYP-D4": 1.988}]}]}